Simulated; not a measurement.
{"formula": "CrMnAs2", "space_group": "Pmma", "property": "magnetocrystalline anisotropy and orbital moments", "method": {"name": "r²SCAN with spin–orbit coupling, in the projected form, by second variation, summed by tetrahedra, without the spins' canting", "program": "dft", "known_error": "On 20 ferromagnetic metals in our tests, given their measured structures and orders, it had the measured easy direction for 16 and the anisotropy constant within a factor of two for 10, but another order can reverse its sign. r²SCAN has no unique form for spins that can tilt. On 60 random magnets with small cells, in the DFT code but with smearing, older PAW data and coarser k-meshes, the spin–orbit part in its multicollinear form, which we trust less, differed from the projected form's by a median of 21%, and had the other sign for 6."}, "notes": ["The anisotropy field is 2K/M, the magnetic hardness is √(K/μ₀M²), and the bound on the energy product is for a coercivity as large as that field.", "The anisotropy is for 0 K, and includes the dipolar energy. We haven't tested the orbital moments against measurements.", "An element's sites are numbered as they come in the structure.", "The remaining notes are on the crystal's structure and ground state.", "r²SCAN puts the magnetic metals Cr, Fe and Co too low in energy beside many of their compounds, so one that has been made can seem unstable, most of all where that element is among its competing phases.", "r²SCAN can give a metal moments that are too large, or that the real one lacks, and can choose the wrong order."], "caution": "Some of these results are doubtful; see the notes after them.", "structure": {"cell": {"a": 5.902, "b": 3.69, "c": 6.371}, "sites": [["Cr", "2a", 0, 0, 0], ["Mn", "2d", 0, 0.5, 0.5], ["As", "2e", 0.25, 0, 0.331], ["As", "2f", 0.25, 0.5, 0.835]], "relaxed_in": "r²SCAN", "starting_structure": "a calculated one from the Open Quantum Materials Database"}, "values": {"anisotropy_constant_MJ_per_m3": 0.1, "anisotropy_energy_meV_per_magnetic_atom": 0.023, "easy_axis": "a", "hard_axis": "c", "direction_is_clear_of_the_k_point_error": true, "anisotropy_field_T": 0.23, "magnetic_hardness_parameter": 0.31, "bound_on_the_energy_product_kJ_per_m3": 168, "spin_magnetisation_T": 1.16, "orbital_moments_μB": {"spins along a": {"Cr": -0.013, "Mn": 0.014, "As1": 0.006, "As2": 0.005}, "spins along b": {"Cr": -0.009, "Mn": 0.02, "As1": 0.004, "As2": 0.004}}}, "ground_state": {"method": "r²SCAN", "program": "dft", "energy_above_hull_meV_per_atom": 18, "magnetic_order": "ferromagnetic"}, "notes_on_the_results": {"notes": ["Spin–orbit coupling is added to the collinear state by second variation. In r²SCAN the spin moments within atomic spheres are Cr 3.16, Mn 3.78, As1 −0.18, As2 −0.22 μB. The magnetic atoms are taken to be those of Cr and Mn.", "The easiest direction is a. Spins along b cost 0.0226 meV per magnetic atom more, and along c, the hardest, 0.0456. The barrier between the first two is K = 0.104 MJ/m³, to within about 0.021 from the k-points and how they are summed.", "In meV per magnetic atom, the energy along b less that along a is made of −0.0135 from spin–orbit coupling in second variation with smearing, +0.0046 from removing the smearing and +0.0315 from the dipolar fields between the atoms (without a sample's shape). Half the change in each element's spin–orbit energy is Cr +0.0159, Mn −0.0545, As +0.0228. That splits what two elements cause together equally between them, and would add up to the first part if second order were exact.", "Orbital moments are means over a site's atoms, projected on orthogonalised (Löwdin) atomic orbitals, in second variation, and positive where parallel to the atom's spin.", "The elements' parts nearly cancel, so second variation may be far off a self-consistent result.", "The dipolar part is summed over the spin density of the run without spin–orbit coupling. It leaves out each atom's field on itself, taking an atom to be all the points that lie nearest to it. With touching spheres as the atoms, it would be +0.0298 meV per magnetic atom, in place of +0.0315.", "In its projected form, r²SCAN sees the spin density only along the direction that is being tested, so a tilt of the spins away from that direction has no exchange field. Symmetry lets the spins cant when they lie along some of these directions. The projected form leaves out the energy of that canting, which can exceed the whole anisotropy, and reverse its sign.", "The finest k-mesh has 9,450 points. The directions' energies are summed on it by tetrahedra, which have no smearing but converge more slowly with the k-mesh. The density, the spin and orbital moments and the elements' shares have a Gaussian smearing of 0.1 eV. The PAW data and the cutoff, of 528 eV, are the defaults of the DFT code.", "The remaining notes are on the crystal's structure and ground state.", "The crystal's relaxation began in space group Pmc2_1 with 8 atoms in the primitive cell, and ended within 0.03 Å of the higher symmetry of space group Pmma.", "The crystal lies 18 meV per atom above another structure of this formula, one from OQMD in space group Pnnm."]}, "run_times": {"this_property": ["r²SCAN single point (8 atoms, 350 k-points, spin-polarised): 72 s on 4 vCPUs (Intel Xeon).", "NumPy and SciPy, dipolar sum over the spin density: 4 s on 4 vCPUs (Intel Xeon).", "r²SCAN single point with force-theorem magnetic anisotropy, continued from the converged state, 2 runs (8 atoms, 350 k-points, spin-polarised): 5.1 min (2,800-point k-mesh for the non-self-consistent bands) and 11 min (9,450-point k-mesh for the non-self-consistent bands) on 4 vCPUs (Intel Xeon).", "Together these used 69 vCPU-minutes."]}}